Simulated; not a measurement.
{"formula": "KV5Se8", "space_group": "Cm", "property": "a calculation that gave no result", "of": {"calculation": "the electrons' response", "settings": {"functional": "hse06"}}, "method": {"name": "the electrons' response in HSE06, for the crystal as relaxed in r²SCAN", "program": "dft"}, "notes": ["The remaining notes are on the crystal's structure and ground state.", "r²SCAN can choose the wrong magnetic order, or give one to a crystal that really has none."], "caution": "The crystal's structure or ground state is in some doubt; see the notes after the results.", "structure": {"cell": {"a": 18.821, "b": 3.675, "c": 8.963, "beta": 105.25}, "sites": [["K", "2a", 0, 0, 0], ["V", "2a", 0.1523, 0, 0.4875], ["V", "2a", 0.2192, 0, 0.8636], ["V", "2a", 0.5132, 0, 0.5004], ["V", "2a", 0.7951, 0, 0.1615], ["V", "2a", 0.8468, 0, 0.5268], ["Se", "2a", 0.0799, 0, 0.6773], ["Se", "2a", 0.2631, 0, 0.3493], ["Se", "2a", 0.3443, 0, 0.0199], ["Se", "2a", 0.4224, 0, 0.6832], ["Se", "2a", 0.5884, 0, 0.3127], ["Se", "2a", 0.6689, 0, 0.999], ["Se", "2a", 0.7409, 0, 0.6658], ["Se", "2a", 0.9305, 0, 0.3495]], "relaxed_in": "r²SCAN", "starting_structure": "a calculated one from the Materials Project"}, "ground_state": {"method": "r²SCAN", "program": "dft", "energy_above_hull_meV_per_atom": 0, "magnetic_order": "ferromagnetic", "kind_of_order_is_decided_in_this_method": false}, "notes_on_the_results": {"notes": ["The electrons, or their response, did not reach self-consistency.", "The remaining notes are on the crystal's structure and ground state.", "The crystal's relaxation began in space group C2/m with 14 atoms in the primitive cell, and didn't keep that symmetry.", "The magnetic order is undecided, since an order that lay near or below parallel spins in rougher runs has no final run on this structure.", "Calculated moments can open a gap as narrow as this crystal's in one that is really a metal, as r²SCAN's do in TaSe₂, though a real gap may also be wider."]}, "run_times": {"this_calculation": ["HSE06 single point (14 atoms, 24 k-points, spin-polarised): 99 s on 16 vCPUs (Intel Xeon).", "HSE06 DFPT permittivity and Born charges with their ground state, stopped by an error, 2 runs (14 atoms, 24 k-points, spin-polarised): 30 to 39 min each on 32 vCPUs (Intel Xeon).", "Together these used 37 vCPU-hours."]}}